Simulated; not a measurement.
{"defect": "In in place of Hf", "place": "2.2 Å into the amorphous HfO₂ from interface 2, amorphous InGa₃Zn₂O₈ over amorphous HfO₂", "stack": "amorphous HfO₂ on amorphous InGa₃Zn₂O₈", "series": ["In on the Hf site of amorphous HfO₂ in a stack of amorphous HfO₂ on amorphous InGa₃Zn₂O₈, by its depth at interface 2, amorphous InGa₃Zn₂O₈ over amorphous HfO₂"], "model": "The clean cell has 260 atoms and is 11.0 × 11.0 Å in the plane. It repeats 14 Å of amorphous InGa₃Zn₂O₈ and 12 Å of amorphous HfO₂, with no vacuum. The periodic stack has 14 Å of amorphous InGa₃Zn₂O₈ and 12 Å of amorphous HfO₂, with two abrupt interfaces and no hydrogen. Both glasses were melted and quenched together, with walls to keep their cations from mixing, on the learned potential NEP89, and then annealed on the learned potential PET-MAD, while a restraint kept the layers from polarising along the normal. This one was chosen from 8 that r²SCAN relaxed, by their energies, gaps, built-in fields and odd coordinations. It was quenched as InGaZnO₄, and Ga then replaced half of the In, evenly in depth and on the sites with fewer neighbours. r²SCAN aged it by keeping whichever of 601 local disturbances lowered it, and relaxed its atoms and its period at a fixed area. The glass rearranged on that replacement, with atoms moving by up to 2.3 Å, so a site may have other neighbours than in the InGaZnO₄ stack. It is one model of many possible local structures.", "method": "Plane-wave PAW DFT in our DFT code, with waves that fade out about a cutoff of 510 eV and end at 561, the one k-point (¼, ¼, ¼) and 0.01 eV of Gaussian smearing. The meta-GGA r²SCAN and the screened hybrid HSE06 each relaxed all the atoms, at a fixed lattice. The learned potential PET-MAD, which knows no charge, relaxed 42 starts near this site and proposed 13 forms. Rough neutral single points, and then the relaxed states' orbitals, suggested which charges could be stable with the Fermi level between about -0.2 and 4.5 eV on HSE06's scale below. No charge past ±4 was tried, nor past ±2 in a cell that differs from the clean one only by an O atom or an added H. r²SCAN relaxed the likeliest forms, and some that were built by rule, with the charge +1, 0 or −1. In each charge that it held, it also relaxed any new form among the lowest two that another learned potential found from those forms and 32 or more distortions. That search had two rounds, whose starts and forms are counted together, repeats included. The second had more and other distortions, and handed up to twice as many forms to r²SCAN. HSE06 relaxed the lowest of them and further starts, with the charge +1, 0 or −1. Each charge's lowest state was then solved again, in every functional, with a free spin and a search for lower electronic states. A charge counts only if it stays at the defect. Its periodic images are removed by this study's own solution of Komsa and Pasquarello's model, with a Gaussian charge and a fitted dipole between layers of calculated permittivity, lined up at the far atoms. As a check, HSE06 relaxed each state again in a cell of twice the area, without that search. A layer's band edges are calculated apart, in the same functional on a k-mesh, and lined up by the potential at its inner atoms. They are the bulk material's, and lack a thin layer's confinement, though a monolayer's are those of the lone sheet. A crystal's have r²SCAN's shift from spin–orbit coupling, which nothing else has, and a glass's lie in the tails of its bands. No energy has vibrations or temperature.", "known_errors": "Against 10 measured levels of dangling bonds at Si and SiC under SiO₂, HSE06 was 0.58 eV off on average (28% of the gap). That failed our check, as it did no better between like cases than predicting no change. On Si its +1/0 levels were on average 0.31 eV too low (28%), and its 0/−1 levels 0.13 eV too high (12%). On SiC those of a C adatom over a second-layer C, which may not be the measured centre, were 2.01 eV too high (62%). Against 46 measured levels of main-group defects in bulk crystals, placed in the middle of such stacks' channels, HSE06 gave a value for 43, and was 0.13 eV off on average (7% of the gap). That missed our marks, but beat predicting no change between like cases. Against 24 measured levels of transition metals placed likewise, HSE06 was 0.18 eV off on average (13% of the gap). That passed our check. Against 9 measured levels in insulators, which are less surely assigned, HSE06 gave a value for 7, and was 0.54 eV off on average (8% of the insulator's calculated gap), mostly too low. That missed our marks, but beat predicting no change between like cases. Against 36 measured valence offsets at insulators, HSE06 was 0.73 eV off on average (36% of their size), mostly too low. That missed our marks, but beat predicting no change between like cases. HSE06's isotropic hyperfine couplings were a median of 22% from 9 measured ones. That missed our marks, but beat predicting no change between like cases. A 4×4 k-mesh moved r²SCAN's formation energies of seven defects by up to 0.03 eV (about 1%) in a stack on Si that is 12 Å wide, and a Si vacancy's by 0.18 eV (about 5%) in one of 11 Å. The search for forms had one round unless the method says two, and it can miss a lower one, above all in a glass. After one round, a harder search put some charge over 0.1 eV lower in r²SCAN in 18 of 70 random defects, by 0.55 eV on average (19% of those formation energies) and up to 1.3. After two, a third round did so in 8 of 50 others, by 0.47 eV on average (23% of those formation energies) and up to 1.0. A state with fewer than two unpaired electrons had our DFT code's light search for lower electronic states, and its standard one lowered none of 180 such states. In 139 defects, VASP's r²SCAN levels on the same structures differed by 0.02 eV on average (0.8% of the first layer's HSE06 gap).", "notes": ["In HSE06's charge +1 the stack's own anions have bonded to each other (O106–O256), which takes two holes. A level that makes such a bond may be the stack's own, and the search reaches it beside only some defects.", "The defect may have further levels in its own layer's wider gap, since a charge whose orbital lies in the bands of amorphous InGa₃Zn₂O₈ can't be kept on it here.", "A level within about 1 eV of an edge of amorphous HfO₂ may be that of a carrier which the glass traps by itself, beside the defect.", "In HSE06 the valence band of amorphous HfO₂ reaches into the gap of amorphous InGa₃Zn₂O₈, to 0.08 eV, so a level or a Fermi level under that lies in that band.", "In the cell of twice the area, the stack rearranged far from the defect in charge +1, so that gives no check."], "conventions": "Edges, levels and orbitals count from each functional's own valence edge of amorphous InGa₃Zn₂O₈, where that layer comes nearest to the defect. A formation energy has the Fermi level there, and exchanges atoms with tetragonal In and hcp Hf. A solid element has its r²SCAN structure, a dense k-mesh, and no spin unless it's Cr, Mn, Fe, Co or Ni. A hybrid's energy for a metal is a doubtful zero, as the program often warned there of an unstable state, and its search lowered Co and Ni by 0.1 to 0.3 eV an atom. Atoms keep their numbers in the clean stack. The near atoms' places count from the defect's centre, with z across the layers. Each is at its periodic image nearest that, so a bond may cross the cell's edge. An IAO charge is an atom's charge in our DFT code's intrinsic atomic orbitals. A distortion includes any shift of whole layers against each other, which so small a cell can exaggerate.", "the_site_in_the_clean_stack_in_HSE06": {"atoms": [{"atom": "Hf151", "bonds_angstrom": ["O 1.967", "O 2.004", "O 2.069", "O 2.095", "O 2.172", "O 2.593"], "iao_charge": 1.57}]}, "band_edges_eV": {"HSE06": {"amorphous InGa₃Zn₂O₈": {"valence": 0.0, "conduction": 2.86}, "amorphous HfO₂": {"valence": 0.08, "conduction": 5.63}}, "HISS": {"amorphous InGa₃Zn₂O₈": {"valence": 0.0, "conduction": 3.81}, "amorphous HfO₂": {"valence": 0.14, "conduction": 6.5}}, "TASK": {"amorphous InGa₃Zn₂O₈": {"valence": 0.0, "conduction": 2.71}, "amorphous HfO₂": {"valence": -0.07, "conduction": 5.24}}, "r²SCAN": {"amorphous InGa₃Zn₂O₈": {"valence": 0.0, "conduction": 1.71}, "amorphous HfO₂": {"valence": -0.06, "conduction": 4.39}}}, "lowest held charges as the Fermi level rises through the gap of amorphous InGa₃Zn₂O₈": {"HSE06": ["+1", "−1"], "HISS": ["+1", "−1"], "TASK": ["+1", "−1"], "r²SCAN": ["0", "−1"]}, "charge_transition_levels": [{"charges": "+1/0", "eV": {"HSE06": 1.37, "HISS": 1.95, "TASK": 0.23}, "against amorphous InGa₃Zn₂O₈": {"in the gap": ["HSE06", "HISS", "TASK"]}, "in_HSE06": {"both_charges_can_be_the_lowest": false, "note": "The two charges differ in their bonds, so the distortion and any relaxation energy include that rebonding, which may have a barrier.", "from the edges of amorphous InGa₃Zn₂O₈, eV": {"over_valence": 1.37, "under_conduction": 1.49}, "from the edges of amorphous HfO₂, eV": {"over_valence": 1.29, "under_conduction": 4.26}}}, {"charges": "+1/−1", "eV": {"HSE06": 1.16, "HISS": 1.69, "TASK": 0.11}, "against amorphous InGa₃Zn₂O₈": {"in the gap": ["HSE06", "HISS", "TASK"]}, "in_HSE06": {"both_charges_can_be_the_lowest": true, "note": "The two charges differ in their bonds, so the distortion and any relaxation energy include that rebonding, which may have a barrier.", "from the edges of amorphous InGa₃Zn₂O₈, eV": {"over_valence": 1.16, "under_conduction": 1.7}, "from the edges of amorphous HfO₂, eV": {"over_valence": 1.08, "under_conduction": 4.47}}}, {"charges": "0/−1", "eV": {"HSE06": 0.95, "HISS": 1.43, "TASK": -0.01, "r²SCAN": 0.18}, "against amorphous InGa₃Zn₂O₈": {"in the gap": ["HSE06", "HISS", "r²SCAN"], "under the valence edge": ["TASK"]}, "in_HSE06": {"both_charges_can_be_the_lowest": false, "mass_weighted_distortion_angstrom_root_u": 5.7, "from the edges of amorphous InGa₃Zn₂O₈, eV": {"over_valence": 0.95, "under_conduction": 1.91}, "from the edges of amorphous HfO₂, eV": {"over_valence": 0.87, "under_conduction": 4.69}, "at the fixed atoms of charge 0": {"vertical_level_eV": 2.53, "relaxation_energy_eV": 1.58}, "eV in a cell of twice the area": 0.9}}], "U = E(q+1) + E(q−1) − 2E(q), in eV, by q": {"0": {"HSE06": -0.43, "HISS": -0.52, "TASK": -0.25}}, "charge_states": [{"charge": "+1", "formation_energy_eV": {"HSE06": 6.36, "HISS": 6.08}, "in_HSE06": {"net_spin_moment_mu_B": 0, "atoms": [{"atom": "In261", "bonds_angstrom": {"O100": 2.007, "O200": 2.028, "O111": 2.042, "O192": 2.171, "O207": 2.307}, "iao_charge": 1.22}, {"atom": "O67", "bonds_angstrom": {"Hf152": 2.017, "Zn53": 2.071, "Hf155": 2.266, "Hf141": 2.345}, "bond_angles_degrees": [87.0, 101.4, 102.2, 114.6, 125.9, 127.2], "iao_charge": -0.91, "iao_charge_in_the_clean_stack": -0.92}, {"atom": "Hf145", "bonds_angstrom": {"O184": 2.008, "O219": 2.036, "O204": 2.048, "O258": 2.091, "O225": 2.122, "O224": 2.24}, "iao_charge": 1.53, "iao_charge_in_the_clean_stack": 1.54}, {"atom": "O125", "bonds_angstrom": {"Zn50": 1.966, "Hf162": 2.004, "In39": 2.119}, "bond_angles_degrees": [95.5, 126.7, 131.3], "iao_charge": -0.94, "iao_charge_in_the_clean_stack": -0.94}, {"atom": "Hf155", "bonds_angstrom": {"O186": 2.067, "O192": 2.07, "O189": 2.082, "O230": 2.104, "O256": 2.18, "O106": 2.211, "O67": 2.266}, "iao_charge": 1.56, "iao_charge_in_the_clean_stack": 1.55}, {"atom": "Hf154", "bonds_angstrom": {"O140": 2.022, "O241": 2.057, "O120": 2.11, "O205": 2.11, "O71": 2.192, "O217": 2.244}, "iao_charge": 1.57, "iao_charge_in_the_clean_stack": 1.57}, {"atom": "O200", "bonds_angstrom": {"Hf142": 1.918, "In261": 2.028}, "bond_angles_degrees": [150.9], "iao_charge": -0.82, "iao_charge_in_the_clean_stack": -0.77}], "new_bonds_angstrom": {"O67–Hf155": 2.27, "O100–In261": 2.01, "O106–Hf162": 2.26, "O106–O256": 1.48, "O111–In261": 2.04, "O192–In261": 2.17, "O200–In261": 2.03, "O207–In261": 2.31}, "broken_bonds_angstrom": {"O67–Hf145": 3.57, "O125–Hf155": 3.42, "Hf154–O200": 3.39}, "largest_move_of_a_host_atom_angstrom": {"within 5 Å": 1.26, "beyond": 0.28}, "included_correction_for_periodic_images_eV": 0.03, "near_atoms_angstrom": {"In261": [-0.03, 0.05, 0.03], "O111": [0.42, -1.94, 0.17], "O200": [-1.39, -0.24, -1.45], "O100": [0.39, 1.94, -0.5], "O192": [-1.41, -0.58, 1.58], "O207": [1.91, 0.22, 1.26], "Hf152": [-0.84, -2.7, 1.52], "O205": [2.24, -1.67, -1.7], "Ga31": [1.72, -0.73, 2.82], "Hf150": [1.25, 3.12, 0.91], "O61": [0.64, 2.3, 2.6], "O233": [0.3, -1.89, 3.02], "O241": [0.69, 0.61, -3.49], "O106": [-3.52, 1.08, 0.04], "Hf157": [1.61, -3.36, -0.75], "Hf155": [-3.47, -0.65, 1.41], "Hf142": [-3.2, -0.49, -2.04], "Hf154": [1.08, -1.41, -3.45], "O67": [-2.83, -2.81, 1.18], "O71": [0.4, -3.29, -2.55], "O224": [0.25, -4.31, 0.67], "O189": [-4.16, -1.35, -0.43], "O219": [-2.33, 3.7, -0.89], "O258": [0.52, 4.39, -0.72], "O125": [-2.88, 2.6, 2.29], "O120": [-0.89, -1.62, -4.16], "O184": [-1.91, -4.17, -1.06], "O230": [-3.23, -0.2, 3.45], "O225": [-0.38, 4.43, 1.71], "O256": [-4.71, 1.08, 0.91], "In39": [-1.24, 3.42, 3.36], "O217": [3.21, -0.76, -3.75], "Hf162": [-3.83, 3.23, 0.64], "Hf141": [-3.89, -3.4, -0.82], "Hf145": [-1.27, 5.22, -0.05], "Zn50": [-3.68, 1.7, 3.84], "O186": [-4.98, -1.66, 2.4], "O140": [1.66, -2.7, -4.89], "O204": [-3.0, 5.11, 1.06], "Zn53": [-3.76, -4.45, 2.04]}}}, {"charge": "0", "formation_energy_eV": {"HSE06": 7.74, "HISS": 8.03, "r²SCAN": 7.43}, "in_HSE06": {"net_spin_moment_mu_B": 1, "atoms": [{"atom": "In261", "bonds_angstrom": {"O100": 2.02, "O111": 2.041, "O200": 2.065, "O192": 2.212, "O207": 2.299}, "iao_charge": 1.21}, {"atom": "O106", "bonds_angstrom": {"Hf155": 2.218, "Hf142": 2.23, "Hf162": 2.262}, "bond_angles_degrees": [97.4, 100.8, 153.1], "iao_charge": -0.57, "iao_charge_in_the_clean_stack": -0.8}, {"atom": "O256", "bonds_angstrom": {"Hf155": 2.076, "Hf149": 2.181, "Hf162": 2.197}, "bond_angles_degrees": [103.9, 124.9, 131.2], "iao_charge": -0.69, "iao_charge_in_the_clean_stack": -0.81}, {"atom": "In32", "bonds_angstrom": {"O230": 2.105, "O93": 2.165, "O70": 2.212, "O231": 2.275, "O233": 2.291, "O75": 2.372}, "iao_charge": 1.2, "iao_charge_in_the_clean_stack": 1.19}, {"atom": "O192", "bonds_angstrom": {"Hf155": 2.073, "Hf152": 2.146, "In261": 2.212}, "bond_angles_degrees": [96.3, 121.1, 126.4], "iao_charge": -0.81, "iao_charge_in_the_clean_stack": -0.81}], "new_bonds_angstrom": {"O100–In261": 2.02, "O106–Hf162": 2.26, "O111–In261": 2.04, "O192–In261": 2.21, "O200–In261": 2.07, "O207–In261": 2.3}, "broken_bonds_angstrom": {"In32–O192": 2.68}, "largest_move_of_a_host_atom_angstrom": {"within 5 Å": 0.86, "beyond": 0.1}, "hirshfeld_spins": {"O106": 0.6, "O256": 0.31}, "hyperfine_couplings_MHz": [{"atom": "O106", "isotope": "O-17", "isotropic": -48.6, "principal_values": [-250.9, 52.5, 52.7]}, {"atom": "O256", "isotope": "O-17", "isotropic": -46.6, "principal_values": [-159.4, 9.6, 10.1]}, {"atom": "O238", "isotope": "O-17", "isotropic": -8.8, "principal_values": [-21.2, -2.6, -2.5]}, {"atom": "Hf155", "isotope": "Hf-177", "isotropic": -18.3, "principal_values": [-19.4, -18.1, -17.3]}], "localised_orbitals": [{"eV": 2.2, "spin": "down", "filling": 0.0, "share_on_the_near_atoms": 0.61, "largest_shares": {"O106": 0.55, "O256": 0.28}}], "included_correction_for_periodic_images_eV": 0.0, "near_atoms_angstrom": {"In261": [0.0, 0.0, 0.0], "O100": [0.32, 1.93, -0.49], "O111": [0.48, -1.96, 0.29], "O200": [-1.02, -0.5, -1.73], "O192": [-1.53, -0.67, 1.45], "O207": [1.91, 0.22, 1.26], "O205": [2.21, -1.66, -1.64], "Hf152": [-0.87, -2.71, 1.56], "O106": [-3.13, 1.09, -0.34], "Ga31": [1.73, -0.73, 2.81], "Hf150": [1.21, 3.13, 0.92], "O61": [0.6, 2.27, 2.6], "O233": [0.23, -1.81, 3.1], "Hf142": [-3.0, -0.45, -1.95], "O241": [0.7, 0.65, -3.58], "Hf154": [0.97, -1.37, -3.33], "Hf157": [1.6, -3.38, -0.71], "Hf155": [-3.55, -0.2, 1.42], "Hf149": [3.86, 0.77, 0.78], "In32": [-1.22, -0.33, 4.09], "O75": [1.06, 0.33, 4.19], "O230": [-3.24, -0.2, 3.52], "Hf162": [-3.87, 3.04, 0.54], "O256": [-5.0, 1.19, 0.92], "O70": [-1.67, 1.76, 4.68], "O231": [-2.06, -2.37, 4.62], "O93": [-0.78, -0.46, 6.21]}}, "change of HSE06's formation energy in a cell of twice the area, eV": -0.03}, {"charge": "−1", "formation_energy_eV": {"HSE06": 8.68, "HISS": 9.45, "r²SCAN": 7.61}, "in_HSE06": {"net_spin_moment_mu_B": 0, "atoms": [{"atom": "In261", "bonds_angstrom": {"O100": 2.03, "O111": 2.059, "O200": 2.093, "O192": 2.231, "O207": 2.289}, "iao_charge": 1.21}], "new_bonds_angstrom": {"O100–In261": 2.03, "O106–Hf162": 2.22, "O111–In261": 2.06, "O192–In261": 2.23, "O200–In261": 2.09, "O207–In261": 2.29}, "largest_move_of_a_host_atom_angstrom": {"within 5 Å": 0.63, "beyond": 0.2}, "included_correction_for_periodic_images_eV": 0.08, "near_atoms_angstrom": {"In261": [-0.05, 0.02, 0.04], "O100": [0.33, 1.94, -0.51], "O111": [0.41, -1.97, 0.28], "O200": [-0.86, -0.58, -1.8], "O207": [1.9, 0.19, 1.23], "O192": [-1.5, -0.67, 1.59], "O106": [-2.89, 1.03, -0.33], "O205": [2.22, -1.67, -1.62], "Hf152": [-0.88, -2.73, 1.59], "Ga31": [1.75, -0.74, 2.79], "Hf150": [1.21, 3.12, 0.91], "Hf142": [-2.91, -0.36, -1.88], "O61": [0.61, 2.26, 2.59], "Hf154": [0.88, -1.32, -3.22], "O233": [0.3, -1.88, 3.1], "O241": [0.71, 0.69, -3.61], "Hf157": [1.59, -3.37, -0.69]}}, "change of HSE06's formation energy in a cell of twice the area, eV": -0.08, "higher_forms_without_the_electronic_search": {"r²SCAN": [{"eV_higher": 0.07, "net_spin_moment_mu_B": 0, "new_bonds_angstrom": {"O100–In261": 2.03, "O106–Hf162": 2.15, "O111–In261": 2.03, "O200–In261": 2.1, "O205–In261": 2.32, "O207–In261": 2.15}}]}}], "to_add_to_HSE06's_formation_energies_eV": {"with Hf from amorphous HfO₂ that is in equilibrium with the element O": -10.39}, "charges_tried_and_not_held": {"r²SCAN": {"+1": "the charge or a change of bonds went elsewhere in the stack"}}, "agreement_of_the_functionals": {"formation_energies_of_one_sign": "3 of 3"}, "run_times": ["r²SCAN relaxation in our DFT code, 15 runs (260 atoms): 223 to 1,689 s each on 16 vCPUs (AMD EPYC, AMD EPYC 9755, Intel Xeon, Intel Xeon 6975P-C).", "search of the defect's forms with the learned potential PET-MAD, 2 runs (260 atoms): 392 to 423 s each on 16 vCPUs (AMD EPYC).", "r²SCAN single point with a search for lower states in our DFT code, 3 runs (260 atoms): 168 to 239 s each on 32 vCPUs (AMD EPYC).", "r²SCAN rough single points on the proposed forms in our DFT code, 3 runs (260 atoms): 109 to 227 s each on 16 vCPUs (AMD EPYC, Intel Xeon).", "relaxations with a learned potential, and not DFT, 4 runs (260 atoms): 7 to 15 s each on one shared H100.", "HSE06 relaxation in our DFT code, 4 runs (260 atoms): 405 to 1,401 s each on 32 vCPUs (AMD EPYC, Intel Xeon).", "HSE06 single point with a search for lower states in our DFT code, 5 runs (260 atoms): 1,134 to 3,334 s each on 32 vCPUs (AMD EPYC, Intel Xeon).", "HISS single point with a search for lower states in our DFT code, 4 runs (260 atoms): 1,437 to 1,857 s each on 32 vCPUs (AMD EPYC, Intel Xeon).", "TASK single point with a search for lower states in our DFT code, 4 runs (260 atoms): 217 to 258 s each on 32 vCPUs (AMD EPYC, Intel Xeon).", "HSE06 relaxation in our DFT code (520 atoms): 54 s on one H200.", "HSE06 relaxation in our DFT code, 3 runs (520 atoms): 68 to 205 s each on one H100."]}